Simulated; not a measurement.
{"formula": "Ag2CdZn3Ga2S8", "space_group": "P1", "property": "point defect", "of": {"defect": "interstitial H"}, "method": {"name": "r²SCAN supercell at one k-point, searched from several starting structures in PBEsol, corrected for its size, and set against HSE06's band edges", "program": "VASP 6.6.1, with our DFT code for the band edges and the permittivity, and pydefect 0.10.1 for the correction", "known_error": "Hydrogen's levels were 0.07 eV from measured ones on average in eight semiconductors; formation energies were 0.5 eV off for Schottky and Frenkel pairs, nearly all in halides, and a like calculation of neutral oxygen vacancies was 0.8 eV off."}, "notes": ["Charges from +1 to −1 were calculated, in a supercell of 64 atoms whose images lie 12.2 Å apart. There, at one mean-value k-point, away from Γ, VASP relaxed twelve defect structures with PBEsol, and then, with r²SCAN, the best at each charge that the defect held. A relaxation stops, often at its first step in the second functional, once it is predicted to gain under 4 meV more in the first or 8 meV in the second, and that gain is counted. One that runs out of steps may have up to 50 meV left. The size correction (after Kumagai and Oba) uses a static permittivity of 8.6 to 9.0 by axis.", "H₂ is taken as no richer than at 1000 K and 1 bar, and all else is at 0 K. Steam and hydrogen's other gaseous compounds are counted only as solids at 0 K, so in a crystal that hydrogen reduces easily the true formation energy is higher.", "Only its likeliest places were calculated, so a lower one may have been missed. Only the nearest neighbours are listed, so longer bonds may be left out. HSE06 often makes so wide a gap too narrow, by a few tenths of an eV or, in the widest, by over 2 eV, so levels may lie further from one edge or both than is given, and one just inside the true gap may be missed. The edges' error also passes into the formation energies of charged states, and of those with a shallow or localised carrier.", "The remaining notes are on the crystal's structure and ground state.", "r²SCAN puts Cu's and Ag's filled d levels too high, so such a compound's gap is typically 0.6 to 1.1 eV too narrow, and can close."], "values": {"host_band_gap_eV": 2.66, "stable_charges": [1, -1], "transition_levels": [{"charges": "+1/-1", "above_valence_band_eV": 2.0, "below_conduction_band_eV": 0.66}], "formation_energy_with_fermi_level_at_valence_band_top_eV": {"+1": 0.13, "-1": 4.14}, "formation_energy_with_fermi_level_in_mid_gap_eV": 1.47, "growth_for_these_energies": {"favours_the_defect": "most", "chemical_potentials_from_elements_at_0_K_eV": {"H": -0.71}, "in_equilibrium_with": ["H₂ gas at 1000 K and 1 bar"]}}, "structure": {"cell": {"a": 6.421, "b": 6.683, "c": 7.917, "alpha": 90.15, "beta": 90.03, "gamma": 89.86}, "sites": [["Ag", "1a", 0, 0, 0], ["Ag", "1a", 0.4882, 0.3203, 0.515], ["Cd", "1a", 0.9903, 0.4999, 0.2605], ["Zn", "1a", 0.4889, 0.8412, 0.2557], ["Zn", "1a", 0.4868, 0.833, 0.7584], ["Zn", "1a", 0.9888, 0.4995, 0.7581], ["Ga", "1a", 0.4896, 0.3445, 1.0032], ["Ga", "1a", 0.985, 0.9879, 0.5137], ["S", "1a", 0.3424, 0.9647, 0.5087], ["S", "1a", 0.3532, 0.5067, 0.775], ["S", "1a", 0.3851, 0.5047, 0.2431], ["S", "1a", 0.3915, 0.0129, 0.0058], ["S", "1a", 0.8438, 0.3524, 0.9934], ["S", "1a", 0.8523, 0.8547, 0.2726], ["S", "1a", 0.8528, 0.823, 0.7412], ["S", "1a", 0.8839, 0.3138, 0.5241]], "relaxed_in": "r²SCAN", "starting_structure": "a calculated one from the Materials Project"}, "ground_state": {"method": "r²SCAN", "program": "our DFT code", "energy_above_hull_meV_per_atom": 8, "magnetic_order": "none"}, "notes_on_the_results": {"notes": ["Aligned by the mean electrostatic potential, HSE06's valence-band top lies 0.47 eV below r²SCAN's, and its conduction-band bottom 0.21 eV above r²SCAN's, whose gap is 1.99 eV with the supercell's settings. Unless it is said below, a deep level stays put while those edges move, so its depth changes by that edge's shift.", "The level (+1/−1) takes more than one electron at once (negative U), and there the charge 0 lies 0.62 eV higher by a hydrogen-like estimate.", "At a charge of +1, it has 1 S at 1.38 Å. At a charge of −1, it has 1 Ga at 1.61 Å, and one Ga atom has moved 0.7 Å towards it."]}, "run_times": {"this_property": ["Our DFT code, r²SCAN single point (16 atoms, 36 k-points): 23 s on 4 vCPUs (AMD EPYC).", "Our DFT code, HSE06 single point with band energies (16 atoms, 36 k-points, bands at 1 k-point): 5.1 min on 16 vCPUs (AMD EPYC).", "Our DFT code, r²SCAN single point with band energies (16 atoms, 60 k-points, bands at 4 k-points): 17 s on 16 vCPUs (AMD EPYC).", "Our DFT code, r²SCAN DFPT Γ-point phonons, permittivity and Born charges with their ground state (16 atoms, 48 k-points, further k-points of its own for the field's response): 3.4 min on 16 vCPUs (AMD EPYC).", "pydefect, finite-size charge corrections, 15 runs: 2 to 3 s each on 4 vCPUs, summing to 36 s.", "Its runs, timed or not, include those on the perfect crystal, and any on an element, but not those behind its hull of competing phases."]}}